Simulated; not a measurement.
{"formula": "Ba2Sc2O5", "space_group": "C2/c", "property": "surface energy and band edges", "of": {"face": "(1 1 0)", "termination": "half a plane of O, with O at 0.20 Å and Ba at 1.19 Å beneath it as cut"}, "method": {"name": "r²SCAN on a slab, with HSE06 for the band edges that are marked so", "program": "dft", "known_error": "In our tests on ten faces, ionisation energies were on average 0.4 eV off in HSE06 and 0.8 in r²SCAN, and up to 1.1 and 1.7 too low (MgO), and seven faces' affinities 0.3 and 0.4 eV off on average, and up to 0.9 and 1.2; the surface energy is untested."}, "notes": ["The band edges are the crystal's own, and leave out the face's states in the gap.", "The cut leaves half of one plane on each side, and a face that ends in a whole plane can have very different values.", "The cut breaks 15.6 Ba–O (2.66 to 3.02 Å) and 2.0 Sc–O (2.06 Å) bonds per nm², for the two new faces together.", "The slab is bare and stoichiometric. A learned potential (PET-OMat) chose its cut and starting positions, from which r²SCAN relaxed it, with its middle held. A reconstruction may have been missed.", "The remaining notes are on the crystal's structure and ground state.", "The gap in r²SCAN is typically 20 to 30% too narrow, by our tests."], "caution": "Some of these results are doubtful; see the notes after them.", "values": {"surface_energy_J_per_m2": 0.73, "ionisation_energy_eV": 5.0, "electron_affinity_eV": 1.15, "ionisation_energy_hse06_eV": 5.65, "electron_affinity_hse06_eV": 0.91, "gap_at_face_eV": 3.21, "filled_surface_states_above_valence_top_eV": 0.33, "empty_surface_states_below_conduction_bottom_eV": 0.31, "tensile_surface_stress_averaged_over_directions_N_per_m": 0.6, "outer_atoms_move_out_from_slab_middle_A": {"O": -0.42}}, "structure": {"cell": {"a": 9.441, "b": 8.231, "c": 8.165, "beta": 91.52}, "sites": [["Ba", "8f", 0.2419, 0.4498, 0.3106], ["Sc", "8f", 0.0325, 0.2365, 0.0173], ["O", "4a", 0, 0, 0], ["O", "4c", 0.25, 0.25, 0], ["O", "4e", 0, 0.2841, 0.25], ["O", "8f", 0.1217, 0.3466, 0.5947]], "relaxed_in": "r²SCAN", "starting_structure": "a calculated one from the Materials Project", "slab": {"atoms": 108, "thickness_A": 18.6, "surface_cell": {"a": 6.26, "b": 16.33, "gamma": 91.1}}}, "ground_state": {"method": "r²SCAN", "program": "dft", "energy_above_hull_meV_per_atom": 145, "magnetic_order": "none"}, "notes_on_the_results": {"notes": ["Relaxing forms new Sc–O bonds of 2.11 Å in place of severed ones.", "It moves O atoms by up to 1.3 Å, so the values are of a face that has rearranged, and may no longer end as it was cut.", "The surface energy isn't converged with thickness: a thinner slab gives 0.8 J/m².", "The lowest of the face's empty states lies only 1.45 eV under the vacuum level, and so may reach well outside the face.", "The remaining notes are on the crystal's structure and ground state.", "Another structure of this formula, one from the Materials Project in space group Pbam, lies 127 meV per atom below the crystal."]}, "run_times": {"this_property": ["The learned potential PET-OMat, first guess at the structure, which DFT may not use (18 atoms): 8 s on 4 vCPUs (AMD EPYC).", "The learned potential PET-OMat, screening and relaxations of candidate slabs, 3 runs (at most 128 atoms): from 2.4 min (1 face) to 13 min (13 faces) on 16 vCPUs (AMD EPYC), summing to 20 min.", "r²SCAN single point, 16 runs: from 8 s (36 atoms, 3×3×3 k-mesh) to 8.1 min (108 atoms, 45 k-points, cell with vacuum) on 16 vCPUs, summing to 29 min.", "r²SCAN single point (18 atoms, 48 k-points): 16 s on 4 vCPUs (Intel Xeon).", "r²SCAN relaxation in a fixed cell, 6 runs (cell with vacuum): from 29 s (72 atoms, 4 k-points, 7 steps) to 2.2 min (108 atoms, 4 k-points, 27 steps) on 16 vCPUs, summing to 6.5 min.", "r²SCAN single point with band energies, 3 runs (108 atoms, cell with vacuum): from 89 s (9 k-points, bands at 14 k-points) to 1.7 min (6 k-points, bands at 14 k-points) on 16 vCPUs (AMD EPYC), summing to 4.8 min.", "r²SCAN single point with band energies, 2 runs (18 atoms, bands at 1 k-point): 8 s (18 k-points) and 9 s (30 k-points) on 4 vCPUs (Intel Xeon).", "HSE06 single point, 3 runs: from 24 s (18 atoms, 18 k-points) to 47 s (72 atoms, 2 k-points, cell with vacuum) on 16 vCPUs, summing to 1.8 min.", "Together these used 17 vCPU-hours.", "These runs were for 5 cuts of its faces together."]}}